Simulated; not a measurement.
{"formula": "CaSb4O4(SO4)2(OH)2·2H2O", "space_group": "C2/c", "property": "effective masses", "method": {"name": "r²SCAN+rVV10 without spin–orbit coupling or phonons, as the bare bands' conductivity masses, averaged over each edge's carriers at 300 K", "program": "The DFT code and BoltzTraP2 26.3.1", "known_error": "We have no test on bands as narrow as its holes', whose masses depend strongly on the functional, and whose real carriers often hop as small polarons, while in our tests the electrons' masses of 12 semiconductors were 8% off HSE06's."}, "notes": ["The layers lie in the bc plane.", "A carrier's mass is the harmonic mean over directions.", "The distance to the next band is the least at one k-point, among the states within 0.1 eV of the edge.", "Spin–orbit coupling on its heavy atoms can change the masses markedly.", "Values are capped at 50 mₑ. A heavier mass is only rough, and the interpolation's noise can make it far too light.", "Coordinates of k are in the reciprocal axes of the conventional cell.", "The remaining notes are on the crystal's structure and ground state.", "The gap in r²SCAN+rVV10 is typically 20 to 30% too narrow, by our tests."], "caution": "Some of these results are doubtful; see the notes after them.", "values": {"electron_mass_mₑ": 1.2, "electron_masses_by_direction_mₑ": {"along c": 0.58, "along b": 1.6, "normal to the bc plane": 4.7}, "electron_mass_within_layers_mₑ": 0.86, "electron_density_of_states_mass_mₑ": 1.5, "effective_density_of_conduction_states_at_300_K_per_cm3": 4.7e+19, "conduction_bottom_at": "Γ", "distance_to_the_next_conduction_band_eV": 0.11, "hole_mass_mₑ": 4.3, "hole_masses_by_direction_mₑ": {"along c": 1.7, "along b": 11, "normal to the bc plane": "over 50"}, "hole_mass_within_layers_mₑ": 2.9, "hole_density_of_states_mass_mₑ": 7.5, "effective_density_of_valence_states_at_300_K_per_cm3": 5.2e+20, "valence_top_at": "near k = (1, 0.2, 0)", "distance_to_the_next_valence_band_eV": 0.01}, "structure": {"cell": {"a": 24.43, "b": 5.539, "c": 10.154, "beta": 95.03}, "sites": [["Ca", "4e", 0, 0.1894, 0.25], ["Sb", "8f", 0.1838, 0.05, 0.238], ["Sb", "8f", 0.2068, 0.5012, 0.4909], ["H", "8f", 0.0522, 0.4068, 0.6058], ["H", "8f", 0.0545, 0.3421, 0.7577], ["H", "8f", 0.1199, 0.422, 0.2188], ["S", "8f", 0.0788, 0.0194, 0.4779], ["O", "8f", 0.0468, 0.1364, 0.8813], ["O", "8f", 0.0557, 0.4764, 0.6951], ["O", "8f", 0.06, 0.2711, 0.4511], ["O", "8f", 0.0712, 0.0501, 0.1153], ["O", "8f", 0.1389, -0.0013, 0.9609], ["O", "8f", 0.1601, 0.3901, 0.2332], ["O", "8f", 0.2379, 0.1797, 0.3848], ["O", "8f", 0.2385, 0.1818, 0.1113]], "relaxed_in": "r²SCAN+rVV10", "starting_structure": "a measured one from the Crystallography Open Database"}, "ground_state": {"method": "r²SCAN+rVV10", "program": "dft", "energy_above_hull_meV_per_atom": 0, "magnetic_order": "none"}, "notes_on_the_results": {"notes": ["Holes, whose edge lies at a point near k = (1, 0.2, 0): 1.66 mₑ along c, 10.7 along b and 190 normal to the bc plane, with a harmonic mean of 4.28. Within the layers the mass runs from 1.66 mₑ along c to 10.7 along b, with a harmonic mean of 2.88. Their density-of-states mass, with all bands and valleys, is 7.54 mₑ. At the edge's own wavevector, the next band lies 0.25 eV lower. Among the states within 0.1 eV of the edge, that vertical distance falls to about 0.01 eV.", "HSE06 puts the valence top at Γ, so the holes' masses may differ from these."]}, "run_times": {"this_property": ["r²SCAN+rVV10 single point with band energies, 7 runs (58 atoms, 16 k-points): from 12 s (bands at 8 k-points) to 3.2 min (bands at 320 k-points) on 16 vCPUs (AMD EPYC), summing to 10 min.", "BoltzTraP2, band interpolation and Boltzmann transport (58 atoms, 12 bands, 450 irreducible k-points): 10 s on 4 vCPUs (AMD EPYC).", "Together these used 2.7 vCPU-hours."]}}